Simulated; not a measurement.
{"formula": "Ca2Ir2O7", "space_group": "Fd-3m", "property": "magnetic ground state among collinear orders", "method": {"name": "r²SCAN", "program": "dft", "known_error": "On oxides and halides that come out as metals without a U in our tests, it told rightly whether a magnet has a net moment or is an antiferromagnet in 25 of 44, and gave moments to 32 of 38 that have no magnetic order. Its competing phases and elements may have used one too. Put on one zero, their energies agreed within 0.13 meV per atom in nine of ten, but about one magnetic run in fifty ended in another state."}, "notes": ["The moments are spins alone, and a site's is that within a sphere whose radius is about 0.4 of its atom's shortest bond.", "A label such as O1 counts that element's sites, in the structure's order.", "The values with spin–orbit coupling rest on a further run, with no atom moved and the spins started along c. All the others leave it out.", "Without a U, r²SCAN can turn an insulating oxide or halide with moments into a metal.", "r²SCAN can give a metal moments that are too large, or that the real one lacks, and can choose the wrong order."], "caution": "Some of these results are doubtful; see the notes after them.", "structure": {"origin_choice": 2, "cell": {"a": 10.189}, "sites": [["Ca", "16c", 0, 0, 0], ["Ir", "16d", 0.5, 0.5, 0.5], ["O", "8a", 0.125, 0.125, 0.125], ["O", "48f", 0.4279, 0.125, 0.125]], "relaxed_in": "r²SCAN", "starting_structure": "a calculated one from the Alexandria database"}, "values": {"magnetic_order": "ferromagnetic", "kind_of_order_is_decided_in_this_method": true, "net_moment_μB_per_formula_unit": 0.91, "magnetisation_T": 0.08, "site_moments_μB": {"Ir": 0.19, "O1": 0.04, "O2": 0.05}, "spin_polarisation_at_fermi_level_percent": -51, "with_spin_orbit": {"sizes_of_spin_moments_μB": {"Ir": 0.0}, "net_spin_moment_μB_per_formula_unit": 0.0}, "without_it_on_the_same_k_points": {"sizes_of_spin_moments_μB": {"Ir": 0.19}, "net_spin_moment_μB_per_formula_unit": 0.95}, "list_of_orders": [{"order": "parallel spins", "energy_meV_per_magnetic_atom": 0}, {"order": "spins opposed in 2/3 of the Ir–Ir pairs at 3.60 Å and 1/3 at 6.24 Å (0.4 μB on Ir)", "energy_meV_per_magnetic_atom": 2.9}, {"order": "spins opposed in 2/3 of the Ir–Ir pairs at 3.60 Å and 2/3 at 6.24 Å (0.3 μB on Ir)", "energy_meV_per_magnetic_atom": 11.9}]}, "ground_state": {"method": "r²SCAN", "program": "dft", "energy_above_hull_meV_per_atom": 0}, "notes_on_the_results": {"notes": ["By their coarse meshes of k-points, the list's energies can be several meV off.", "The polarisation is averaged over about 0.1 eV, and is negative since it favours the minority spin.", "This is the lowest state found from 18 collinear starts. The list's distances and energies, per Ir, are from rougher runs with fewer k-points, on one structure close to the final one. With the two compared states relaxed and with the full k-points, the best other state lies 4.1 meV per Ir higher.", "Its states at the Fermi level have no value with spin–orbit coupling, since the ground state and the further runs with it and without it don't all have the same net moment, which may or may not be the coupling's doing.", "The moments vanish in a run with spin–orbit coupling, so the magnetic order that is given may exist only without it."]}}